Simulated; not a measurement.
{"formula": "Mg3Nb2O8", "space_group": "Cmce", "property": "Seebeck coefficient against doping and temperature", "of": {"carriers": "holes"}, "method": {"name": "Boltzmann equation at a constant relaxation time, on r²SCAN's bands with spin–orbit coupling", "program": "The DFT code and BoltzTraP2 26.3.1", "known_error": "In our only tests with gaps over 1 eV in r²SCAN, on three oxides and TiCoSb, whose gaps reach 2.2 eV, it fell short of all 14 measured coefficients, typically by a third. Our checks add no k-points between the lines that a note describes, so a value can occasionally be off by several times what they show, above all where many bands cross near an edge, as in a supercell."}, "notes": ["Each mass is that of one parabolic band with as many holes and the same conductivity or Seebeck coefficient.", "The values without an axis are for grains of all orientations side by side.", "While one sign of carrier conducts, the coefficient depends on how the relaxation time changes with energy, and not on its length. The second set of values has scattering in proportion to the density of states, which in doped crystals missed measurements by more, nearly always falling short, and sometimes had the wrong sign.", "Doping only moves the Fermi level in the static crystal's bands, which is crude at 10²¹ per cm³. Phonon drag and polarons are left out, and whether the crystal can be so doped or so heated isn't calculated.", "The remaining notes are on the crystal's structure and ground state.", "In a wide-gap oxide of Ti, V, Nb, Ta, Mo or W, the gap in r²SCAN is typically 0 to 15% below the measured edge of absorption, by our tests."], "caution": "Some of these results are doubtful; see the notes after them.", "structure": {"cell": {"a": 6.124, "b": 11.861, "c": 8.574}, "sites": [["Mg", "4a", 0, 0, 0], ["Mg", "8e", 0.25, 0.1305, 0.25], ["Nb", "8f", 0, 0.1246, 0.6176], ["O", "8f", 0, 0.0012, 0.2423], ["O", "8f", 0, 0.2434, 0.2322], ["O", "16g", 0.2418, 0.1162, 0.4917]], "relaxed_in": "r²SCAN", "starting_structure": "a guess, made by putting other elements into another crystal's structure, and relaxing or resizing it with learned potentials"}, "values": {"net_doping_per_cm3": [1e+18, 1e+19, 1e+20, 1e+21], "seebeck_coefficient_microvolt_per_K": {"300 K": [732, 534, 337, 149], "600 K": [792, 594, 396, 197], "900 K": [820, 622, 423, 224]}, "seebeck_coefficient_with_scattering_by_density_of_states_microvolt_per_K": {"300 K": [694, 496, 299, 115], "600 K": [782, 583, 386, 197], "900 K": [831, 633, 435, 241]}, "seebeck_coefficient_by_axis_microvolt_per_K": {"a": {"300 K": [746, 547, 350, 162], "600 K": [803, 604, 406, 207], "900 K": [829, 631, 432, 233]}, "b": {"300 K": [714, 515, 318, 130], "600 K": [775, 577, 379, 181], "900 K": [806, 607, 409, 210]}, "c": {"300 K": [772, 573, 375, 178], "600 K": [815, 616, 418, 216], "900 K": [835, 636, 438, 237]}}, "conductivity_over_relaxation_time_1e18_per_ohm_m_s": {"300 K": [0.0054, 0.054, 0.54, 5.1], "600 K": [0.0043, 0.043, 0.43, 4.0], "900 K": [0.0034, 0.034, 0.34, 3.2]}, "conductivity_over_relaxation_time_by_axis_1e18_per_ohm_m_s": {"a": {"300 K": [0.0039, 0.039, 0.39, 3.9], "600 K": [0.0034, 0.034, 0.34, 3.3], "900 K": [0.0028, 0.028, 0.28, 2.7]}, "b": {"300 K": [0.0093, 0.093, 0.92, 7.9], "600 K": [0.0063, 0.063, 0.62, 5.6], "900 K": [0.0046, 0.046, 0.46, 4.2]}, "c": {"300 K": [0.0031, 0.031, 0.32, 3.5], "600 K": [0.0031, 0.031, 0.31, 3.1], "900 K": [0.0027, 0.027, 0.27, 2.6]}}, "fermi_level_below_the_valence_band_top_eV": {"300 K": [-0.16, -0.1, -0.04, 0.03], "600 K": [-0.38, -0.26, -0.14, -0.01], "900 K": [-0.61, -0.43, -0.25, -0.06]}, "conductivity_mass_in_electron_masses": {"300 K": [5.2, 5.2, 5.2, 5.5], "600 K": [6.6, 6.6, 6.6, 7.1], "900 K": [8.3, 8.3, 8.4, 8.9]}, "seebeck_mass_in_electron_masses": {"300 K": [6.4, 6.4, 6.3, 6.0], "600 K": [5.1, 5.1, 5.0, 4.7], "900 K": [4.2, 4.2, 4.2, 3.9]}, "highest_power_factor_over_relaxation_time_1e10_W_per_m_K2_s": {"300 K": 11, "600 K": 16, "900 K": 16}, "doping_at_that_power_factor_per_cm3": {"300 K": 8e+20, "600 K": 1e+21, "900 K": 1e+21}, "seebeck_coefficient_at_that_power_factor_microvolt_per_K": {"300 K": 164, "600 K": 197, "900 K": 224}, "gap_of_these_bands_eV": 4.99}, "ground_state": {"method": "r²SCAN", "program": "dft", "energy_above_hull_meV_per_atom": 46, "magnetic_order": "none"}, "notes_on_the_results": {"notes": ["The holes are so heavy that they may hop rather than move in bands, which the calculation assumes.", "The bands have a gap of 4.99 eV, against a gap of 4.99 eV without spin–orbit coupling.", "Within 0.3 eV of their top, the valence bands have maxima at Γ (one valley) and at the zone-boundary point k = (0, 0, 0.5) (one valley, 0.02 eV lower). Here k is in the reciprocal axes of the conventional cell. Valleys with a barrier of under 15 meV between them count as one. Where two bands cross, the interpolation can make the crossing look like a valley.", "The sums count the calculated bands' states within 1.2 eV of the band edges, with BoltzTraP2's limit on the Fermi function's argument (fd._FD_XMAX) set to 60. For the second set, our script finds the mean squared velocity at each energy in bins of 0.005 meV, on up to eight randomly shifted k-meshes.", "BoltzTraP2 interpolated the bands from 252 k-points that symmetry leaves distinct, and misses further points near the edges by about 2 meV. The crystal's lattice planes lie up to 8.6 Å apart, so each k-point near a band edge was put on a line of 16 across the zone, at right angles to those planes. As a check, the sums were repeated with lines of half as many, and with a Fourier series that is smoother from one line to the next, each time with other random shifts. That changes the given tables of Seebeck coefficients and conductivities by 5% or less, with a coefficient's size taken as at least 86 μV/K and at most 500.", "The highest power factor is sought among the dopings of 10¹⁷ to 10²¹ per cm³ that give the coefficient the carriers' own sign, and leave the Fermi level within 0.5 eV of the gap. At 600 and 900 K it is still rising at one of those limits."]}, "run_times": {"this_property": ["r²SCAN+SOC single point with band energies, 2 runs (26 atoms, 45 k-points): 25 s (bands at 34 k-points) and 55 s (bands at 91 k-points) on 16 vCPUs (AMD EPYC).", "r²SCAN+SOC single point with band energies (26 atoms, 45 k-points, bands at 173 k-points): 3.7 min on 16 vCPUs (Intel Xeon).", "BoltzTraP2, band interpolation and Boltzmann transport, 3 runs (26 atoms, 27 bands): from 22 s (252 irreducible k-points) to 26 s (131 irreducible k-points) on 4 vCPUs (AMD EPYC), summing to 72 s.", "BoltzTraP2, band interpolation and search for valleys (26 atoms, 27 bands, 85 irreducible k-points): 3 s on 4 vCPUs (AMD EPYC).", "Together these used 86 vCPU-minutes."]}}